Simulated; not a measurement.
{"formula": "CsBaMn2I8", "space_group": "P-3", "property": "orbital make-up of the electronic states", "method": {"name": "r²SCAN+U+rVV10 (U = 1.7 eV on Mn), with Löwdin's projections of the states", "program": "our DFT code", "known_error": "In our tests on eleven compounds of Cr to Ni, VASP's U, which acts on other orbitals than our DFT code's, gave the d states 1 to 9 points more of the valence edge, in one made the lowest empty state another band's, and moved the d states' centre up by up to 0.4 eV and the anion's p down by up to 0.6 in the five where those were compared, while another choice of orbitals often changes a share by 10 to 60% of itself."}, "notes": ["Our DFT code projects the states on free atoms' orbitals, made orthogonal by Löwdin's method, and our own script averages over energy, so counts and shares are approximate.", "A shell's centre is the mean energy of the middle 80% of its filled states, over all its element's atoms, and its marks are the means around their 10% and 90% points. Its count includes its share of the bonds, so a formally empty shell has one too.", "Energies are from the Fermi level, and states are counted down to −12 eV, or −17 for Cs 5p, Ba 5p and I 5p. A shell may have gaps between its marks, so its centre is a mean and needn't be a level. Weight in a distant band can pull a mark far out, and the centre too.", "The U lowers the filled states of the shell that it acts on and raises the empty ones, so these figures depend on its size.", "Densities of states are of both spins, and are converged to about 5%, except beside narrow peaks and in dips. Those at the Fermi level are averaged over about 0.1 eV, so beside a steep edge they take in its tail.", "The empty d shell of Cs isn't projected on, though those of Ca, Sr and Ba are. So the other atoms' figures take in part of that weight, and can read up to about a fifth higher than they would beside one of those three.", "The rest of the states lies in shells that aren't named, such as most elements' outer s, or in no orbital, as between the atoms. Most metals' empty p shells aren't projected on, so their neighbours' counts and shares take in part of that weight.", "The empty d shell of Ba is projected on for the shares, and not for the counts.", "The d shell of Ba is wide enough to take in part of the neighbours' states, so its weight at the Fermi level can be too high.", "These states are calculated without spin–orbit coupling, which would split Ba 5p, Cs 5p and I 5p.", "The remaining notes are on the crystal's structure and ground state.", "r²SCAN+U+rVV10 can choose the wrong magnetic order, or give one to a crystal that really has none."], "caution": "The crystal's structure or ground state is in some doubt; see the notes after the results.", "structure": {"cell": {"a": 7.417, "c": 11.46}, "sites": [["Cs", "1a", 0, 0, 0], ["Ba", "1b", 0, 0, 0.5], ["Mn", "2d", "1/3", "2/3", 0.2284], ["I", "2d", "1/3", "2/3", -0.0038], ["I", "6g", 0.0205, 0.3541, 0.6979]], "relaxed_in": "r²SCAN+U+rVV10 (U = 1.7 eV on Mn)", "starting_structure": "a calculated one from the Alexandria database"}, "values": {"filled_shells": {"Cs 5p": {"electrons_per_atom": 6.0, "centre_eV": -7.6, "lower_mark_eV": -7.6, "upper_mark_eV": -7.6}, "Ba 5p": {"electrons_per_atom": 6.0, "centre_eV": -12.52, "lower_mark_eV": -12.8, "upper_mark_eV": -11.4}, "Mn 3d": {"electrons_per_atom": 5.3, "centre_eV": -3.62, "lower_mark_eV": -4.0, "upper_mark_eV": -1.3}, "I 5p": {"electrons_per_atom": 5.5, "centre_eV": -1.39, "lower_mark_eV": -2.9, "upper_mark_eV": -0.4}}, "states_at_the_fermi_level_per_eV_per_atom": 0.57, "mean_states_per_eV_per_atom_in_ranges_from_the_fermi_level": {"−1.5 to 0 eV": 1.53, "−0.3 to 0 eV": 0.74, "0 to 0.3 eV": 0.27, "0 to 1.5 eV": 0.055}, "shares_at_the_fermi_level_percent": {"I 5p": 91, "Mn 3d": 7, "Ba 5d": 1, "the rest": 1}, "states_at_the_fermi_level_per_eV_per_atom_of_its_element": {"Ba 5d": 0.057, "Mn 3d": 0.23, "I 5p": 0.77}}, "ground_state": {"method": "r²SCAN+U+rVV10", "program": "our DFT code", "energy_above_hull_meV_per_atom": 129, "magnetic_order": "ferromagnetic", "kind_of_order_is_decided_in_this_method": false}, "notes_on_the_results": {"notes": ["Within 1.5 eV of the Fermi level the density of states, per eV and atom and averaged over about 0.1 eV, is highest (2.21) at −0.75 eV. It stays above half of that from −1.53 to −0.38 eV, which reaches beyond those 1.5 eV. Within 1.5 eV of the Fermi level it is lowest (0.000) at the upper end of that range.", "The remaining notes are on the crystal's structure and ground state.", "The magnetic order is undecided, since the lowest states are too close to rank with confidence.", "The Mn ions lie on a symmetry axis and, by a rough count from the net moment, may have their d level partly filled. Uniform strains that split it led to no clearly lower state, but no run started from a Jahn–Teller distortion that alternates from ion to ion. So r²SCAN+U+rVV10 could have missed a gap that needs such a distortion, or an order of the orbitals or charges.", "The electrons with a U may settle in several states, and this is the lowest that a search found in this cell.", "The ground state's Fermi level lies about 0.2 eV below a gap of about 3.3 eV, with 1 hole between them for every 12 atoms.", "The crystal comes out as a metal with its U, which suits insulators: a U favours moments, and an order of charges or orbitals that would open a gap can be missed."]}, "run_times": {"this_property": ["Our DFT code, r²SCAN+U+rVV10 single point with density of states, 2 runs (12 atoms, 108 k-points, 600-point k-mesh for the density of states, spin-polarised): 2.9 to 4.6 min each on 16 vCPUs (Intel Xeon).", "Of these, the runs added for the analysis of the shells (methods run: r²SCAN+U+rVV10) used 46 vCPU-minutes.", "Of these, the runs added for the analysis of the Fermi level (methods run: r²SCAN+U+rVV10) used 74 vCPU-minutes.", "A calculation may also rest on runs that weren't added for it."]}}